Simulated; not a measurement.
{"formula": "AgGaSeS", "space_group": "Cc", "property": "spin–orbit splittings at the band edges", "method": {"name": "r²SCAN with spin–orbit coupling", "program": "dft", "known_error": "In our tests on 11 semiconductors with no atom heavier than tellurium, r²SCAN's split-off energies were typically 5% under the measured ones (in Carrier and Wei, arXiv:cond-mat/0403409), while its gaps are usually too narrow, and its spin splittings have had only one test against measurement (Sakano et al., arXiv:1205.3005)."}, "notes": ["The bands, and so the gap, were made self-consistent with spin–orbit coupling, with no atom moved.", "Coordinates of k are in the reciprocal axes of the conventional cell.", "The remaining notes are on the crystal's structure and ground state.", "r²SCAN puts Cu's and Ag's filled d levels too high, so such a compound's gap is typically 0.6 to 1.1 eV too narrow, and can close."], "structure": {"cell": {"a": 8.315, "b": 8.338, "c": 6.71, "beta": 127.41}, "sites": [["Ag", "4a", 0, 0.1449, 0], ["Ga", "4a", 0.0147, 0.3787, 0.5024], ["Se", "4a", 0.1504, 0.1361, 0.746], ["S", "4a", 0.1206, 0.3995, 0.2571]], "relaxed_in": "r²SCAN", "starting_structure": "a calculated one from the Materials Project"}, "values": {"r²SCAN_gap_without_the_coupling_eV": 1.2, "r²SCAN_gap_with_the_coupling_eV": 1.18, "valence_top_at": "near k = (0, 0.04, 0)", "conduction_bottom_at": "Γ", "valence_spin_splitting_meV": 14, "valence_spin_splitting_coefficient_α_eV_Å": 0.25, "conduction_spin_splitting_meV": 0, "conduction_spin_splitting_coefficient_α_eV_Å": 0.14}, "measured": ["Measured on AgGaSSe (alloy, I-42d): band gap 2.33 eV (nanostructure, UV-vis absorption edge extrapolation)."], "ground_state": {"method": "r²SCAN", "program": "dft", "energy_above_hull_meV_per_atom": 3, "magnetic_order": "none"}, "notes_on_the_results": {"notes": ["Without the coupling, neither edge is a threefold level that lies clear of the other bands, so no split-off energy is given.", "Spins at the valence edge: the band's two branches lie 14 meV apart. The edge lies 0.031 Å⁻¹ from Γ, where time reversal makes them meet, and 3.6 meV higher than the band there. Near Γ they part by 2αk, with a linear coefficient α of 0.25 eV Å roughly across [0 0 1] and next to nothing along it. The spins turn the opposite way to k as k goes round the point, in Dresselhaus's pattern. Their component along any one axis makes up at most 53% of their squared length, with each direction of k weighted by its splitting squared. By the same measure, Rashba's pattern makes up 4%.", "Spins at the conduction edge: the band's two branches lie within 1 meV of each other. Near Γ they part by 2αk, with a linear coefficient α of 0.14 eV Å across [3 0 −2] and next to nothing along it. The spins mix Rashba's pattern with Dresselhaus's. Their component along any one axis makes up at most 58% of their squared length, with each direction of k weighted by its splitting squared. By the same measure, Rashba's pattern makes up 78%."]}, "run_times": {"this_property": ["r²SCAN+SOC single point with band energies (8 atoms, 60 k-points, with a search for the band edges over many further k-points): 32 s on 16 vCPUs (AMD EPYC)."]}}